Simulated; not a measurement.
{"formula": "BiCuPtS3", "space_group": "P2_12_12_1", "property": "point defect", "of": {"defect": "Pt on Cu's site"}, "method": {"name": "HSE06 supercell at one k-point, with the atoms held where r²SCAN left them after a search in PBEsol, and corrected for its size", "program": "VASP 6.6.1, with our DFT code for the band gap and the permittivities, and pydefect 0.10.1 for the correction", "known_error": "This sort of defect wasn't checked systematically, but donors' levels deeper than 0.1 eV were 0.3 eV from measured ones on average, and anion vacancies' 0.5 eV."}, "notes": ["Charges from +3 to −1 were calculated, in a supercell of 96 atoms whose images lie 12.6 Å apart. There, at one mean-value k-point, away from Γ, VASP relaxed 18 defect structures with PBEsol, and then, with r²SCAN, the best at each charge that the defect held. A relaxation stops, often at its first step in the second functional, once it is predicted to gain under 4 meV more in the first or 8 meV in the second, and that gain is counted. One that runs out of steps may have up to 50 meV left. The size correction (after Kumagai and Oba) uses a static permittivity of 26 to 30 by axis.", "Each charge's spin was chosen at a k-point that splits degenerate levels, and in PBEsol unless another came close there, so a higher one may be the true one. Only the nearest neighbours are listed, so longer bonds may be left out.", "The remaining notes are on the crystal's structure and ground state.", "The ground state's band edges weren't searched for again with spin–orbit coupling, so its gap with that may be too wide. The ground state's two gaps alone don't show whether spin–orbit coupling has inverted the bands.", "r²SCAN puts Cu's and Ag's filled d levels too high, so such a compound's gap is typically 0.6 to 1.1 eV too narrow, and can close.", "With spin–orbit coupling a gap in r²SCAN is usually too narrow, unless the bands are inverted, so it needn't be nearer the real one than the gap without."], "values": {"host_band_gap_eV": 1.28, "stable_charges": [2, 1, 0, -1], "transition_levels": [{"charges": "+2/+1", "above_valence_band_eV": 0.07, "below_conduction_band_eV": 1.21}, {"charges": "+1/0", "above_valence_band_eV": 0.45, "below_conduction_band_eV": 0.83}, {"charges": "0/-1", "above_valence_band_eV": 0.73, "below_conduction_band_eV": 0.54}]}, "structure": {"cell": {"a": 4.951, "b": 7.755, "c": 12.642}, "sites": [["Bi", "4a", 0.0901, 0.1191, 0.1307], ["Cu", "4a", 0.0226, 0.119, 0.4389], ["Pt", "4a", 0.0049, 0.6324, 0.7496], ["S", "4a", 0.2342, 0.6357, 0.9127], ["S", "4a", 0.2392, 0.1266, 0.9109], ["S", "4a", 0.2379, 0.3809, 0.704]], "relaxed_in": "r²SCAN", "starting_structure": "a calculated one from the Materials Project"}, "ground_state": {"method": "r²SCAN", "program": "our DFT code", "energy_above_hull_meV_per_atom": 0, "magnetic_order": "none"}, "notes_on_the_results": {"notes": ["VASP then ran HSE06 on four of the defect's structures and on the perfect cell, with the atoms held. Those are the states that were stable in r²SCAN or might become so, with any other spin that lay lowest in PBEsol but that neither of the two could hold, and the hybrid hasn't tested any other charge. The valence-band top is the perfect cell's highest level, moved by r²SCAN's step from its k-point to the true top, and the gap of 1.3 eV is HSE06's by our DFT code. These values leave out spin–orbit coupling, which narrows the ground state's gap by 0.21 eV.", "As the Fermi level rises through the gap, the defect's charge goes from +2 to +1, then 0, then −1. (+2/+1) lies 0.07 eV above the valence-band top and 1.21 eV below the conduction-band bottom. (+1/0) lies 0.45 eV above the valence-band top and 0.83 eV below the conduction-band bottom. (0/−1) lies 0.73 eV above the valence-band top and 0.54 eV below the conduction-band bottom.", "Counting from the valence-band top, the study from r²SCAN's energies, in the same gap, has (+1/0) at 0.57 eV; (0/−1) at 0.83 eV. Not all of that study's levels are settled.", "At a charge of +1, with two unpaired electrons and 47% of the atoms' spin on one Pt, it has 4 S at 2.29 to 2.41 Å, where Cu had 4 S at 2.28 Å. At a charge of 0, with one unpaired electron and 51% of the atoms' spin on one Pt, it has 4 S at 2.28 to 2.58 Å, where Cu had 4 S at 2.28 Å, and lies 0.4 Å off the site. At a charge of +2, with one unpaired electron and 47% of the atoms' spin on one Pt, it has 4 S at 2.27 to 2.43 Å, where Cu had 4 S at 2.28 Å, and lies 0.3 Å off the site. At a charge of −1, it has 4 S at 2.28 to 2.58 Å, where Cu had 4 S at 2.28 Å, and lies 0.5 Å off the site.", "Where Pt has a partly filled d or f shell, its levels are less sure, since its structures and spins come from semilocal functionals, and a hybrid too can misplace such a shell. This method has missed carriers that trap themselves on low-spin Co in its oxides, so it may miss one on Pt here, and a level near a band edge may in truth be deeper. That near the valence-band top, and at so high a charge, (+2/+1) may not lie in the gap at all, given the error of the correction for the cell's size."]}, "run_times": {"this_property": ["Our DFT code, r²SCAN single point (24 atoms, 24 k-points): 28 s on 4 vCPUs (AMD EPYC).", "Our DFT code, HSE06 single point with band energies (24 atoms, 54 k-points, bands at 7 k-points): 7.6 min on 32 vCPUs (AMD EPYC).", "Our DFT code, r²SCAN single point with band energies (24 atoms, 48 k-points, bands at 4 k-points): 53 s on 4 vCPUs (AMD EPYC).", "Our DFT code, r²SCAN DFPT Γ-point phonons, permittivity and Born charges with their ground state (24 atoms, 96 k-points, 288-point k-mesh for the density and further k-points of its own for the field's response): 14 min on 16 vCPUs (AMD EPYC).", "pydefect, finite-size charge corrections, 23 runs: 2 to 3 s each on 4 vCPUs, summing to 51 s.", "Its runs, timed or not, include those on the perfect crystal, and the semilocal search for the defect's structures."]}}